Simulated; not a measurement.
{"property": "capture of carriers at a defect's level", "host": "monoclinic HfO₂", "formula": "HfO2", "space_group": "P2_1/c", "defect": "an interstitial Fe", "symbol": "Fe_i", "level": "(+1/0)", "series": ["Capture at the levels of Fe_i in monoclinic HfO₂", "Capture at the (+1/0) level of Fe_i in monoclinic HfO₂, alone and with a neighbouring defect", "Capture at the (+1/0) level of interstitials in monoclinic HfO₂", "Capture at the (+1/0) level of interstitial Fe, in several hosts"], "method": "Every value is calculated by DFT, and not measured, in our plane-wave PAW DFT code. Each is under its method's name: the screened hybrid HSE06; DD-r²SCAN, which is r²SCAN with a share of 1/ε∞ = 0.22 of unscreened exact exchange; the middle-range hybrid HISS; or plain r²SCAN, whose gap is too narrow. The cell has 144 sites, on r²SCAN's lattice, with one mean-value k-point and smooth cutoffs centred on 510 eV (HSE06 and HISS) and 540 eV (DD-r²SCAN and r²SCAN). Each charge's start came from a search of many sites, shapes and spins in r²SCAN and HSE06. HSE06 relaxed those starts. To find two states that a downhill path joins, one charge's structure is then given the other charge and relaxed. Each method relaxed both states at those spins, and followed each along the line through the minima, with closed shells kept unpolarised. Lower electronic states were searched for at both minima's structures, and not at the other points. The points take a looser SCF tolerance than the default, which moved a test's energy by under 0.2 meV. Where the carrier leaves its orbital on the defect, the difference of the two curves is extended as a straight line. Levels have Kumagai and Oba's correction (Phys. Rev. B 89, 195205), and count from that method's own band edges. The ions beyond the cell are added, as a second vibration that a point charge displaces, to the relaxation energies, Huang–Rhys factors, light, barriers and cross-sections. Cross-sections follow Alkauskas, Yan and Van de Walle (Phys. Rev. B 90, 075202), on each method's anharmonic curves. All take HSE06's electron–phonon coupling with the bands within 26 meV of the edge, uncorrected for the cell's charge, and a point charge's Sommerfeld factor at HSE06's harmonic mean mass. That analysis is by our own code. There is no spin–orbit coupling, dispersion term, vibrational entropy or narrowing of the gap by vibrations.", "lab_check": {"result": "This kind missed most of the marks that were set before it was compared with measurements. Only its levels passed. The figures are HSE06's, mostly for Si, Ge and GaN, and no gate oxide or silicon nitride was checked.", "levels": "Passed in HSE06 and DD-r²SCAN, and missed in the other two. 55 of 57 were found, and missed by 0.13 eV on average (10% of the gap), and by up to 0.67. DD-r²SCAN's missed by 0.13, HISS's by 0.18 and r²SCAN's by 0.28. Differences within a host missed by 0.14 eV, which is 90% of their mean size, though those over 0.2 eV had the right sign in 93% of pairs. The only three in oxides (Ga₂O₃ and ZnO) were all about 0.4 eV too shallow (34 to 71% of their depth). HSE06's gaps of GaN and AlN are 8% too narrow, and the other hybrids' 5 to 16% too wide. Oxides' gaps may be further off.", "relaxation_energies": "Missed. 20 were too large by 0.17 eV on average (53% of the measured mean), as an offset and not a factor, and the other hybrids' were larger still. In GaN about 0.07 eV of that comes from how the measured ones are defined. Changes within a host were good to 28%, and those over 0.1 eV had the right sign in 96% of pairs. Ten phonon energies were 37% too low, largely as they leave out the ions beyond the cell.", "light": "Missed. All 16 energies were too low, by 0.45 eV on average (17%; DD-r²SCAN's missed by 12% and HISS's by 11%) and by up to 1.3 in ZnO, though changes over 0.2 eV within a host all had the right sign. Ten widths in GaN were within 11% on average, but their order was unreliable.", "cross_sections": "Missed badly. 30 of 44 got a value. The 16 that release under three times their relaxation energy were off by a median factor of 10, and by up to 10⁵. The other 14 were off by a median factor of about 6,000, and by up to 10¹⁰ or more, nearly all too low, as were all 7 at attractive centres.", "barriers": "Missed. The cross-sections' own had a value for only 11, which missed by 0.02 eV on average, or as much as their size. Of the 16 classical barriers on the curves, 8 were under 0.1 eV, and the rest were 0.12 to 2.3 eV. So a high barrier or a small cross-section here doesn't show that the real capture is slow."}, "known_error": "A random sample, of 69 levels of 25 defects, was repeated in HSE06 in a cell about twice as large, at one k-point. In gaps over 2 eV the levels moved by 0.3% of the gap on average, the relaxation energies by 1.5% of their mean and the barriers by 5% of theirs. In narrower gaps those were 1.3%, 7% and 27%, the last mostly in a few cases. Cross-sections typically moved under twofold, but at worst by over 10⁵ (in Ge). By the later, fuller set of those repeats, about one in nine distances between the minima, and one in seven Huang–Rhys factors, moved by 10% or more. Searching 26 crossings in all coordinates changed their barriers by about 20% of their mean, and lowered 5 by over 0.1 eV. In a small cell, VASP's HSE06 repeated 172 sums of the two relaxation energies to 0.3% of their mean in the wider gaps, and to 0.5% in the narrower. In one more it ended in another electronic state, and was 55% higher. A barrier that rests on an extended curve is rough. Searching 47 defects again, with three times the random moves, found a state that was over 0.1 eV lower at 5 of their 154 stable charges (3%), all in oxides.", "definitions": "Q is the mass-weighted distance along the straight line from the higher charge's minimum (x = 0) to the lower's (x = 1). A charge's relaxation energy is its energy at the other's structure above its own minimum. Its phonon energy is from the cell's curvature along Q about that minimum, and its Huang–Rhys factor counts the phonons in its relaxation. A barrier on the curves is the least classical energy at which the two states meet, with the carrier at its band's edge. Tunnelling or a crossing off the line can make a real activation energy far lower, and a repulsive centre's field adds to it. Marcus's is (released − λ)²/4λ, for the mean relaxation energy λ, where the two are within twofold. A capture is inverted if it releases more than the final charge's relaxation energy. Light's energies are vertical ones, between the level and that band's edge. They're given where they lie in the gap and both charges keep the carrier on the defect, and don't show that it glows. A width is at half height, for a Gaussian. It takes one vibration along the line for all those in the cell, and so is narrower than they would give wherever soft and stiff ones both take part. A cross-section is for direct capture by many phonons alone, into one final structure, and is the coefficient over √(3kT/m), with the density-of-states mass. It leaves out capture through excited or hydrogen-like states, other vibrations, Auger capture and light, so a real one can be far larger. The carrier is taken to be in its band, though many oxides trap holes by themselves. A host's atom between the sites, with an empty site beside it, has sometimes just swung aside by about 1 Å, with its bonds whole. A small v is a vacancy.", "notes_with_values_in_HSE06_unless_they_name_another_method": ["In this host HSE06 traps a hole with no defect, about 0.11 eV from its band's edge. So a defect binds one only by as much as its level is deeper than that.", "Some of these results are doubtful; see the notes after them."], "band_gap_eV": {"HSE06": 5.72, "DD-r²SCAN": 6.58, "HISS": 6.58, "r²SCAN": 4.59}, "level_above_valence_band_eV": {"HSE06": 4.73, "DD-r²SCAN": 5.28, "HISS": 5.6, "r²SCAN": 3.62}, "distance_between_the_minima_u½Å": {"HSE06": 7.84, "DD-r²SCAN": 7.51, "HISS": 8.59, "r²SCAN": 7.26}, "longest_move_of_an_atom_Å": {"HSE06": 0.94, "DD-r²SCAN": 0.89, "HISS": 1.05, "r²SCAN": 0.86}, "part_of_each_relaxation_energy_from_ions_beyond_the_cell_eV": 0.28, "states": [{"charge": 1, "net_spin_μB": 3, "structure_in_HSE06": "One Fe lies between the sites, with 4 O at 2.01 to 2.04 Å and 2 Hf at 2.48 Å.", "relaxation_energy_eV": {"HSE06": 1.12, "DD-r²SCAN": 1.14, "HISS": 1.37, "r²SCAN": 0.88}, "phonon_energy_meV": {"HSE06": 15, "DD-r²SCAN": 14, "HISS": 17, "r²SCAN": 13}, "Huang_Rhys_factor": {"HSE06": 61.0, "DD-r²SCAN": 62.0, "HISS": 69.0, "r²SCAN": 51.0}}, {"charge": 0, "net_spin_μB": 2, "structure_in_HSE06": "One Fe lies between the sites, with 6 O at 1.96 to 2.52 Å and 4 Hf at 2.54 to 2.74 Å.", "relaxation_is_a_rough_one_from_an_extended_curve_in": "HISS", "relaxation_energy_eV": {"HSE06": 1.17, "DD-r²SCAN": 1.12, "HISS": 1.12, "r²SCAN": 1.04}, "phonon_energy_meV": {"HSE06": 17, "DD-r²SCAN": 17, "HISS": 20, "r²SCAN": 17}, "Huang_Rhys_factor": {"HSE06": 55.0, "DD-r²SCAN": 52.0, "HISS": 45.0, "r²SCAN": 49.0}}], "electron_capture": {"reaction": "Fe_i(+1) + e⁻ → Fe_i(0)", "centre": "attractive", "energy_released_eV": {"HSE06": 0.99, "DD-r²SCAN": 1.3, "HISS": 0.98, "r²SCAN": 0.97}, "barrier_rests_on_an_extended_curve_in": "HSE06, HISS and r²SCAN", "barrier_on_the_curves_eV": {"HSE06": 0.04, "DD-r²SCAN": 0.03, "HISS": 0.01, "r²SCAN": 0.02}, "Marcus's_barrier_eV": {"HSE06": 0.01, "DD-r²SCAN": 0.01, "HISS": 0.01, "r²SCAN": 0.0}, "emitted_light_eV": {"DD-r²SCAN": 0.18}, "absorbed_light_that_frees_the_carrier_eV": {"HSE06": 2.11, "DD-r²SCAN": 2.44, "HISS": 2.35, "r²SCAN": 1.85}, "doubts_on_the_cross_section": "A value over 2.7e-14 cm² passes what s-wave scattering allows at 300 K, so it only shows that the capture is very fast.", "direct_multiphonon_cross_section_at_300_K_cm²": {"HSE06": 5.3e-14, "DD-r²SCAN": 6.6e-14, "HISS": 2.7e-13, "r²SCAN": 8.1e-14}, "its_range_among_the_hybrids_in_decades": 0.7, "in_HSE06": {"coupling_eV_per_u½Å": 0.01, "coupling_taken_at": "Fe_i(0)", "Sommerfeld_factor_at_300_K": 10.0, "coefficient_at_300_K_cm³_per_s": 4.9e-07, "cross_section_cm²": {"150 K": 7.7e-14, "450 K": 4e-14}, "its_activation_energy_near_300_K_eV": -0.02}}, "hole_capture": {"reaction": "Fe_i(0) + h⁺ → Fe_i(+1)", "centre": "neutral", "energy_released_eV": {"HSE06": 4.73, "DD-r²SCAN": 5.28, "HISS": 5.6, "r²SCAN": 3.62}, "barrier_rests_on_an_extended_curve_in": "HSE06, DD-r²SCAN, HISS and r²SCAN", "barrier_on_the_curves_eV": {"HSE06": "over 2.5", "DD-r²SCAN": "over 2.5", "HISS": "over 2.5", "r²SCAN": "over 2.5"}, "Marcus's_barrier_eV": {"HSE06": "over 2.5", "DD-r²SCAN": "over 2.5", "HISS": "over 2.5", "r²SCAN": 1.84}, "emitted_light_eV": {"HSE06": 3.6, "DD-r²SCAN": 4.14, "HISS": 4.23, "r²SCAN": 2.74}, "its_width_at_0_K_eV": {"HSE06": 0.39, "DD-r²SCAN": 0.4, "HISS": 0.4, "r²SCAN": 0.39}, "absorbed_light_that_frees_the_carrier_eV": {"DD-r²SCAN": 6.4}, "doubts_on_the_cross_section": "In HSE06 the capture releases over three times its relaxation energy, where one vibration gives far too little, and other routes usually take over.", "direct_multiphonon_cross_section_at_300_K_cm²": {"HSE06": "under 1e-24", "DD-r²SCAN": "under 1e-24", "HISS": "under 1e-24", "r²SCAN": "under 1e-24"}, "in_HSE06": {"coupling_eV_per_u½Å": 0.0084, "coupling_taken_at": "Fe_i(0)", "Sommerfeld_factor_at_300_K": 1.0}}, "agreement_between_methods": {"the_level_lies": {"in the gap's upper half": "HSE06, DD-r²SCAN, HISS and r²SCAN"}, "the_lower_barrier_on_the_curves_is": {"the electron's": "HSE06, DD-r²SCAN, HISS and r²SCAN"}, "the_electron's_capture_is": {"not inverted": "HSE06, HISS and r²SCAN", "inverted": "DD-r²SCAN"}, "the_hole's_capture_is": {"inverted": "HSE06, DD-r²SCAN, HISS and r²SCAN"}, "range_of_λ_among_the_hybrids_as_percent_of_its_mean": 10}, "atoms_in_HSE06": {"orbital_that_takes_the_carrier": "By Löwdin's projections at x = 0.5 and one k-point, which can make like atoms differ, it has 43% on Fe1 (mostly d), 15% on Hf3 (mostly d), 11% on Hf2 (mostly d) and 8% on Hf1 (mostly d), and 2% on the half of the atoms that is furthest from the defect.", "bonds_and_near_distances_that_change_most_Å_from_+1_to_0": ["O8–Fe1 3.375 → 2.406", "O5–Fe1 2.616 → 2.037", "Hf4–Fe1 3.290 → 2.742", "O4–Fe1 2.037 → 2.516", "O2–Fe1 2.010 → 2.413", "Hf3–Fe1 2.930 → 2.737"], "columns": "atom | place at x = 0, in Å from the defect's middle | move to x = 1, in Å | moments at x = 0 and 1, in μB | Bader charges likewise", "nearest_atoms": ["Fe1 | 0.00 0.00 0.00 | -0.66 0.28 -0.61 | 2.84 2.50 | 0.88 0.58", "O1 | 0.51 1.74 -0.86 | 0.07 0.11 -0.06 | 0.05 0.03 | -1.37 -1.37", "O2 | -0.51 -1.74 0.86 | 0.03 0.07 -0.07 | 0.05 0.01 | -1.37 -1.36", "O3 | 0.02 -0.91 -1.82 | 0.07 -0.09 -0.07 | 0.04 0.01 | -1.38 -1.35", "O4 | -0.02 0.91 1.82 | 0.04 -0.04 -0.08 | 0.04 0.02 | -1.38 -1.37", "Hf1 | -1.83 -0.23 1.66 | 0.07 -0.03 -0.04 | -0.03 -0.09 | 2.67 2.63", "Hf2 | 1.83 0.23 -1.66 | -0.06 -0.02 0.08 | -0.03 -0.07 | 2.67 2.65", "O5 | -2.29 1.25 0.14 | 0.02 0.02 0.01 | 0.02 0.01 | -1.41 -1.40", "O6 | 2.29 -1.25 -0.14 | 0.06 -0.01 0.01 | 0.02 0.00 | -1.41 -1.41", "Hf3 | -1.26 -2.42 -1.07 | -0.03 0.07 0.03 | -0.01 -0.16 | 2.76 2.62", "O7 | -2.84 -1.28 -0.07 | -0.14 -0.06 0.07 | -0.01 -0.04 | -1.41 -1.42", "Hf4 | -1.25 2.84 -1.10 | 0.02 0.08 0.00 | 0.01 -0.02 | 2.76 2.70", "O8 | -1.86 1.33 -2.48 | 0.07 0.01 0.03 | 0.00 0.03 | -1.41 -1.42", "Hf5 | -3.45 0.20 -1.51 | 0.06 -0.04 0.02 | 0.00 -0.12 | 2.77 2.67"]}, "curves_in_HSE06": {"columns": "x | Q in u½Å | the cell's energy in eV above its own minimum, of Fe_i(+1) | of Fe_i(0). Brackets mark a point that the curve leaves out, as one charge's electrons are changing their state there or before it, and a dash one that wasn't obtained.", "points": ["-1.26 | -9.86 | 2.158 | –", "-0.94 | -7.35 | 1.148 | –", "-0.62 | -4.85 | 0.537 | –", "-0.30 | -2.34 | 0.145 | (0.954)", "0.00 | 0.00 | 0.000 | (0.886)", "0.12 | 0.98 | 0.025 | (0.795)", "0.25 | 1.96 | 0.094 | 0.645", "0.38 | 2.94 | 0.192 | 0.465", "0.50 | 3.92 | 0.304 | 0.313", "0.62 | 4.90 | 0.422 | 0.191", "0.75 | 5.88 | 0.545 | 0.095", "0.88 | 6.86 | 0.678 | 0.027", "1.00 | 7.84 | 0.839 | 0.000", "1.29 | 10.16 | 1.493 | 0.269", "1.42 | 11.13 | (1.975) | 0.644", "1.57 | 12.31 | (2.825) | 1.454", "1.71 | 13.39 | – | 2.652"]}, "host_crystal": {"primitive_cell_Å": ["5.1136 0.0000 -0.0068", "0.0000 5.1816 0.0000", "-0.8647 0.0000 5.2237"], "supercell_matrix": [[-1, 2, -1], [1, 2, 1], [2, -1, -1]], "nearest_image_Å": 12.4, "means_over_directions_in_r²SCAN": {"optical_permittivity": 4.55, "static_permittivity": 17.6, "mean_longitudinal_optical_phonon_meV": 83}, "masses_of_one_band_and_valley_in_HSE06": {"electron": {"density_of_states": 1.6, "harmonic_mean": 1.3}, "hole": {"density_of_states": 3.1, "harmonic_mean": 2.7}}}, "notes_on_the_results": {"notes_with_values_in_HSE06_unless_they_name_another_method": ["At the other charge's structure Fe_i(0) has a lower electronic state than the one whose values are given: by 0.07 eV in HSE06 (net spin 2 μB).", "In HSE06 and r²SCAN the carrier changes its orbital on the defect between the minima. The curves keep to one orbital, so barriers beyond that change are less sure.", "In HSE06 a second electron changes its orbital between the two states, so a real capture probably passes through an excited state.", "In HSE06, DD-r²SCAN, HISS and r²SCAN an atom moves by over 0.6 Å, so one straight vibration describes the change only roughly.", "In DD-r²SCAN the carrier moves to other atoms on the way to the conduction band, and the curves follow it. Its first orbital might give a lower barrier."]}, "run_times": ["HSE06 relaxation and search for lower electronic states in our DFT code, 3 runs (145 atoms): 52 to 75 s each on one H100.", "HSE06 in our DFT code: both charges' relaxations, the points of both curves, and the searches for lower electronic states (145 atoms): 572 s on one H100.", "HSE06 relaxation of the perfect supercell, and band edges in the primitive cell, in our DFT code (144 atoms): 19 s on one H200.", "HSE06 electron–phonon couplings with the band edges in our DFT code (145 atoms): 131 s on one H100.", "DD-r²SCAN in our DFT code: both charges' relaxations, the points of both curves, and the searches for lower electronic states (145 atoms): 685 s on one H100.", "DD-r²SCAN relaxation of the perfect supercell, and band edges in the primitive cell, in our DFT code (144 atoms): 17 s on one H200.", "HISS in our DFT code: both charges' relaxations, the points of both curves, and the searches for lower electronic states (145 atoms): 622 s on one H100.", "HISS relaxation of the perfect supercell, and band edges in the primitive cell, in our DFT code (144 atoms): 49 s on one H200.", "r²SCAN in our DFT code: both charges' relaxations, the points of both curves, and the searches for lower electronic states (145 atoms): 3,536 s on 32 vCPUs (AMD EPYC 9755).", "r²SCAN relaxation of the perfect supercell, and band edges in the primitive cell, in our DFT code (144 atoms): 20 s on 32 vCPUs (AMD EPYC)."]}